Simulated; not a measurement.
{"formula": "BaV2O6", "space_group": "C222", "property": "dielectric response", "method": {"name": "r²SCAN perturbation theory, at 0 K", "program": "dft", "known_error": "In our tests against measurements, in r²SCAN, electronic permittivities under 5, in transition metals' compounds, were typically 10% off (4 crystals)."}, "notes": ["The indices and the reflectance, at normal incidence, hold well below the gap and above the vibrations, and the polarisability is by Clausius and Mossotti's relation. A single permittivity is a mean over directions, and the single index and the reflectance follow from the mean electronic permittivity. The principal indices are listed lowest first, and the birefringence is their spread.", "Tensors have x along a and y in the plane of a and b, and a Born tensor is that of the atom at its site's listed position, with a row for each direction of the field. An element's sites are numbered in the structure's order.", "The listed frequencies are harmonic, at Γ and transverse, with each degenerate set given once. Stability away from Γ wasn't calculated.", "The remaining notes are on the crystal's structure and ground state.", "In our tests on thirteen oxides of pentavalent V, the gap in r²SCAN was from 13% narrower than the measured one to 30% wider, and more often wider."], "caution": "Some of these results are doubtful; see the notes after them.", "structure": {"cell": {"a": 8.479, "b": 12.665, "c": 7.929}, "sites": [["Ba", "2a", 0, 0, 0], ["Ba", "4h", 0, 0.1638, 0.5], ["V", "4k", 0.25, 0.25, 0.9345], ["V", "8l", 0.176, 0.4265, 0.2599], ["O", "4j", 0, 0.5, 0.2469], ["O", "8l", 0.094, 0.2257, 0.8178], ["O", "8l", 0.1671, 0.0009, 0.7005], ["O", "8l", 0.1686, 0.3401, 0.4122], ["O", "8l", 0.2242, 0.3668, 0.0613]], "relaxed_in": "r²SCAN", "starting_structure": "a calculated one from the Materials Project"}, "values": {"static_permittivity": null, "electronic_permittivity": 3.6, "ionic_permittivity": null, "refractive_index": 1.9, "principal_refractive_indices": [1.856, 1.9, 1.936], "birefringence": 0.081, "reflectance_below_the_gap": 0.096, "electronic_polarisability_Å3_per_formula_unit": 15.7, "static_permittivity_tensor": null, "electronic_permittivity_tensor": [[3.75, 0, 0], [0, 3.61, 0], [0, 0, 3.44]], "born_charges_e": [{"site": "Ba1", "mean": 2.71, "tensor": [[3.41, 0, 0], [0, 2.55, 0], [0, 0, 2.18]]}, {"site": "Ba2", "mean": 3.21, "tensor": [[3.13, 0, 0.36], [0, 3.01, 0], [-0.57, 0, 3.49]]}, {"site": "V1", "mean": 3.91, "tensor": [[3.62, -0.35, 0], [0.2, 4.63, 0], [0, 0, 3.49]]}, {"site": "V2", "mean": 4.05, "tensor": [[4.61, -0.56, -0.21], [-1.02, 3.96, 0.49], [-0.22, 0.13, 3.57]]}, {"site": "O1", "mean": -2.46, "tensor": [[-4.57, 2.49, 0], [2.87, -2.23, 0], [0, 0, -0.59]]}, {"site": "O2", "mean": -1.6, "tensor": [[-2.09, -0.33, -1.04], [-0.4, -1.07, -0.32], [-1.22, -0.35, -1.65]]}, {"site": "O3", "mean": -1.75, "tensor": [[-2.55, 0.94, -0.13], [0.98, -1.53, 0.26], [-0.2, 0.22, -1.18]]}, {"site": "O4", "mean": -1.55, "tensor": [[-0.94, -0.07, 0.01], [-0.05, -1.91, 1.03], [0.13, 1.0, -1.8]]}, {"site": "O5", "mean": -2.15, "tensor": [[-0.97, 0.55, 0.8], [0.48, -2.79, -2.1], [0.57, -1.74, -2.68]]}], "infrared_active_frequencies_cm-1": [3, 41, 47, 59, 65, 73, 83, 83, 87, 90, 91, 97, 118, 118, 120, 124, 129, 140, 146, 148, 170, 172, 176, 205, 240, 243, 259, 260, 260, 268, 287, 295, 298, 316, 321, 323, 334, 357, 361, 370, 397, 410, 453, 517, 519, 528, 705, 706, 838, 853, 856, 897, 911, 915, 922, 951, 959, 982, 987, 987], "permittivity_that_each_adds": null, "other_optical_frequencies_cm-1": [72, 91, 122, 166, 182, 192, 259, 273, 307, 347, 359, 378, 474, 528, 840, 935, 955, 1002], "highest_polar_longitudinal_frequency_cm-1": 1031}, "ground_state": {"method": "r²SCAN", "program": "dft", "energy_above_hull_meV_per_atom": 0, "magnetic_order": "none"}, "notes_on_the_results": {"notes": ["The static permittivity is too unsure to count as a result. A polar vibration, at 3 cm⁻¹, is too near zero to tell whether the crystal would distort, since for such a vibration a real frequency under 20 cm⁻¹ can't be told from an imaginary one. As calculated, the static permittivity would be 12.3 along a, 1034 along b and 7.91 along c, with a mean of 351. The polar vibrations' mean frequency, weighted by what each adds and taken over inverse squares, is only roughly 3 cm⁻¹.", "The lowest optical vibration's kinetic energy is 72% Ba and 21% O, and the highest one's 77% O and 23% V.", "The stiffness against its softest strain is too small, or too uncertain, to tell whether the structure is mechanically stable.", "The remaining notes are on the crystal's structure and ground state.", "Only estimates put some other structures of this formula higher, so one may still be lower. They rest partly on a stored DFT result in the DFT code's r²SCAN+rVV10, shifted by a fit to the scale of the DFT code's r²SCAN, and partly on a structure that a learned potential relaxed, and DFT didn't."]}, "run_times": {"this_property": ["r²SCAN DFPT Γ-point phonons, permittivity and Born charges with their ground state (27 atoms, 3×3×3 k-mesh): 11 min on 16 vCPUs (AMD EPYC)."]}}